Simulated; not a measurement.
{"formula": "Cu4FeSe4", "space_group": "I-42m", "property": "relaxed structure and formation energy", "method": {"name": "r²SCAN", "program": "dft", "known_error": "On magnetic metals in our tests, it missed measured formation enthalpies by 0.08 eV per atom and volumes by 2% on average. Its competing phases and elements may have used any of our builds. Put on one zero, their energies agreed within 0.13 meV per atom in nine of ten, but about one magnetic run in fifty ended in another state."}, "notes": ["A learned potential took the relaxation's first steps, and DFT finished it. No distortion of lower symmetry was looked for, except any that an order of spins or orbitals brings, so the crystal may be unstable against one.", "The hull is built from a list of measured and predicted phases of these elements, in the same method. Most of those were relaxed by a learned potential and then loosely by DFT, which in a few left the potential's cell as it was.", "In our tests the cohesive energies of 22 transition metals missed by 0.4 eV per atom on average, and a compound carries its elements' errors in proportion.", "The states at the Fermi level are averaged over about 0.1 eV.", "A label such as Cu1 counts that element's sites, in the structure's order.", "Our list of phases has no other structure of this formula, so none was compared.", "r²SCAN can give a metal moments that are too large, or that the real one lacks, and can choose the wrong order."], "caution": "Some of these results are doubtful; see the notes after them.", "values": {"formation_energy_eV_per_atom": -0.268, "energy_above_hull_meV_per_atom": 12, "cohesive_energy_eV_per_atom": 3.64, "band_gap_eV": 0.0, "states_at_fermi_level_per_eV_per_atom": 0.3, "unenhanced_sommerfeld_coefficient_mJ_per_K2_per_mol_of_atoms": 0.7, "density_g_per_cm3": 6.02, "volume_Å3_per_atom": 19.17, "magnetic_order": "ferromagnetic", "kind_of_order_is_decided_in_this_method": true, "net_moment_μB_per_formula_unit": 4.0, "dimensions_of_bonding": 3, "is_polar": false, "nearest_neighbours_Å": {"Cu–Se": 2.39, "Fe–Se": 2.43}, "neighbours": {"Cu1": "4 Se at 2.41 Å and 2 Fe at 2.78 Å [CuSe₄ tetrahedron]", "Cu2": "4 Se (2 at 2.39 and 2 at 2.43 Å) and 1 Fe at 2.72 Å [CuSe₄ tetrahedron, angles 106 to 113°]", "Fe": "4 Se at 2.43 Å and 6 Cu (2 at 2.72 and 4 at 2.78 Å) [FeSe₄ tetrahedron]", "Se": "4 Cu (1 at 2.39, 2 at 2.41 and 1 at 2.43 Å) and 1 Fe at 2.43 Å"}, "shortest_distances_of_other_pairs_Å": {"Cu–Cu": 3.89}, "lowest_mixture_of_other_formulas": [{"formula": "Cu3Se2", "space_group": "P-42_1m", "share_of_atoms": 0.556, "formation_energy_eV_per_atom": -0.191, "structure_is_from": "the Materials Project"}, {"formula": "CuFeSe2", "space_group": "P-42m", "share_of_atoms": 0.444, "formation_energy_eV_per_atom": -0.389, "structure_is_from": "our own calculations"}], "energy_above_that_mixture_meV_per_atom": 12}, "structure": {"cell": {"a": 5.56, "c": 11.159}, "sites": [["Cu", "4c", 0, 0.5, 0], ["Cu", "4e", 0, 0, 0.2436], ["Fe", "2a", 0, 0, 0], ["Se", "8i", 0.2473, 0.2473, 0.3748]], "relaxed_in": "r²SCAN", "before_relaxation": {"source": "a calculated one from the Alexandria database", "space_group": "I-42m", "cell": {"a": 5.598, "c": 11.273}, "sites": [["Cu", "4c", 0, 0.5, 0], ["Cu", "4e", 0, 0, 0.2418], ["Fe", "2a", 0, 0, 0], ["Se", "8i", 0.2466, 0.2466, 0.3751]]}}, "notes_on_the_results": {"notes": ["Through its 4 Se, Cu1 shares edges with 2 Fe, and corners with 12 Cu (Cu–Se–Cu 108 to 111°). Through its 4 Se, Cu2 shares an edge with 1 Fe, and corners with 12 Cu (Cu–Se–Cu 108 to 111°) and 2 Fe. Through its 4 Se, Fe shares edges with 6 Cu, and corners with 4 Cu.", "The formation energy is relative to fcc Cu, ferromagnetic bcc Fe and trigonal Se.", "The relaxed crystal is itself among the listed phases, one from Alexandria.", "The Fe ions lie on a symmetry axis and, by a rough count from the net moment, may have their d level partly filled. Uniform strains that split it led to no clearly lower state, but no run started from a Jahn–Teller distortion that alternates from ion to ion. So r²SCAN could have missed a gap that needs such a distortion, or an order of the orbitals or charges.", "Its electrons could fill whole bands, but these overlap the next by at least 1.25 eV."]}, "run_times": {"relaxation_and_ground_state": ["The learned potential PET-OMat, first guess at the structure, which DFT may not use (9 atoms): 9 s on 4 vCPUs (Intel Xeon).", "r²SCAN single point, 14 runs: from 14 s (9 atoms, 75 k-points, spin-polarised) to 2.8 min (18 atoms, 294 k-points, spin-polarised) on 4 vCPUs, summing to 12 min.", "r²SCAN single point, 2 runs (36 atoms, spin-polarised): 8 s (128 k-points, light settings) and 10 s (256 k-points) on one H100 GPU.", "r²SCAN relaxation, 2 runs (spin-polarised, 5 steps): 35 s (9 atoms, 245 k-points) and 3.0 min (18 atoms, 128 k-points) on 4 vCPUs (Intel Xeon).", "r²SCAN single point with band energies, 2 runs (9 atoms, 1,024 k-points, spin-polarised): 77 s (bands at 114 k-points) and 77 s (bands at 15 k-points) on 4 vCPUs (AMD EPYC).", "Together these used 74 vCPU-minutes and 18 s of an H100."]}}